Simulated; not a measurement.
{"formula": "NiSO4", "space_group": "Cmcm", "property": "relaxed structure and ground state", "method": {"name": "revPBE+D3", "program": "dft", "in_general": "The crystal is relaxed with density functional theory in a plane-wave PAW code, using revPBE+D3, with spin. That is revPBE, a GGA functional, with the D3(BJ) correction for dispersion forces. DFT starts from a learned potential's guess (PET-MAD or PET-OMat) where that lies near the starting structure, and from the starting structure too where the guess goes far. A few collinear magnetic orders are tried wherever a moment survives, and the relaxation keeps the starting symmetry unless such an order lowers it. All this is at 0 K, for perfectly ordered crystals, without zero-point energy, spin–orbit coupling or a Hubbard U."}, "caution": "Some of these results are doubtful; see the notes after them.", "values": {"volume_Å3_per_atom": 10.79, "density_g_per_cm3": 3.97, "formation_energy_eV_per_atom": -1.045, "band_gap_eV": 1.29, "least_direct_gap_eV": 1.38, "magnetic_order": "antiferromagnetic", "net_spin_moment_μB_per_formula_unit": 0.0, "largest_atomic_spin_moment_μB": 1.6}, "structure": {"cell": {"a": 5.217, "b": 7.873, "c": 6.302}, "sites": [["Ni", "4a", 0, 0, 0], ["S", "4c", 0, 0.3542, 0.25], ["O", "8f", 0, 0.2551, 0.0524], ["O", "8g", 0.2352, 0.47, 0.25]], "relaxed_in": "revPBE+D3", "starting_structure": "a measured one from the Crystallography Open Database", "before_relaxation": {"space_group": "Cmcm", "cell": {"a": 5.155, "b": 7.842, "c": 6.338}, "sites": [["Ni", "4a", 0, 0, 0], ["S", "4c", 0, 0.36, 0.25], ["O", "8f", 0, 0.25, 0.05], ["O", "8g", 0.25, 0.48, 0.25]]}}, "measured": ["Measured at an unlisted temperature: a = 5.155 Å, b = 7.842 Å and c = 6.338 Å (Dimaras, Acta Crystallographica 10, 313, 1957; COD 2310561). The relaxed volume is 1.0% larger. In the measured cell, the relaxed fractional coordinates put every atom within 0.11 Å of its measured place. One S atom's 4 nearest O in the measured crystal lie at a mean of 1.56 Å, and in the relaxed one the same atoms lie at a mean of 1.50 Å. Either the calculation or the measurement may be at fault, since published coordinates are often much less sure than the cell."], "notes_on_the_results": {"notes": ["Relaxed NiSO₄: space group Cmcm, 12 atoms in the primitive cell, 10.79 Å³ per atom, 3.97 g/cm³", "Neighbours: Ni has 6 O (2 at 2.04 and 4 at 2.11 Å) [NiO₆ octahedron, angles 82 to 98°]. S has 4 O (2 at 1.47 and 2 at 1.53 Å). O1 has 1 S at 1.47 Å and 1 Ni at 2.04 Å (S–O–Ni 131°). O2 has 1 S at 1.53 Å and 2 Ni at 2.11 Å. The shortest Ni–Ni distance is 3.15 Å.", "DFT ends in this structure both from the starting structure and from a learned potential's guess.", "Formation energy: −1.045 eV per atom, from ferromagnetic fcc Ni (space group Fm-3m), orthorhombic S₈ (space group Fddd) and O₂ molecules.", "D3's coefficients for Ni aren't steady in this crystal. As its lengths go from 85% to 102%, their change moves D3's energy by 36 meV per atom, by the program s-dftd3. In our tests of HSE06+D3, crystals in which it moved by over 8 meV per atom typically came out 2% larger in volume than in r²SCAN+rVV10, and others 3% smaller. So this cell and its energy may be false.", "Magnetism: antiferromagnetic, with no net moment. Spins are parallel out to 3.15 Å, and opposed in all of the Ni–Ni pairs at 4.72 Å and in none at 5.22 Å. The spins form alternating (010) layers, 3.9 Å apart. The moments within atomic spheres, whose radii are about 0.4 of each atom's shortest bond and so grow with it, are Ni ±1.60, O2 ±0.07 μB.", "This is the lowest state found from ten collinear starts. On the structure relaxed from parallel spins, rougher runs with fewer k-points give the states these energies in meV per Ni, by the share of Ni–Ni pairs that are opposed: this order (none at 3.15 Å and all at 4.72 Å), −31; all at 3.15 Å and none at 4.72 Å, −29; all at 3.15 Å and half at 4.72 Å, −26; half at 3.15 Å and half at 4.72 Å, −25; parallel, 0. With the full k-points, and relaxed only where that promised a gain, this state lies 31 meV per Ni below parallel spins. Relaxing this order promised next to no gain, so its structure is the one to which the parallel start relaxed. The list leaves out further states, from −24 up.", "Band gap (revPBE+D3): 1.29 eV, indirect. The least direct gap is 1.38 eV. That is in the zone of the magnetic cell, which is twice as large as the crystal's primitive cell and folds its bands."], "on_the_method": {"caveats": ["D3's coefficients for Ni aren't steady in this crystal. As its lengths go from 85% to 102%, their change moves D3's energy by 36 meV per atom, by the program s-dftd3. In our tests of HSE06+D3, crystals in which it moved by over 8 meV per atom typically came out 2% larger in volume than in r²SCAN+rVV10, and others 3% smaller. So this cell and its energy may be false.", "D3's coefficients change steeply with this crystal's size, which may have given it a false cell, energy, modulus or magnetic order."]}}, "run_times": {"this_calculation": ["revPBE+D3 single point, 14 runs: from 5 s (12 atoms, 48 k-points, light settings) to 17 s (12 atoms, 320 k-points, spin-polarised) on 4 vCPUs (Intel Xeon), summing to 2.3 min.", "revPBE+D3 single point (24 atoms, 144 k-points, spin-polarised): 12 s on 16 vCPUs (Intel Xeon).", "revPBE+D3 relaxation, 2 runs (12 atoms, 72 k-points, spin-polarised): 13 s (6 steps) and 14 s (8 steps) on 4 vCPUs (Intel Xeon).", "revPBE+D3 single point with band energies, 3 runs (24 atoms, 144 k-points, spin-polarised): from 9 s (bands at 10 k-points) to 12 s (bands at 72 k-points) on 16 vCPUs, summing to 32 s.", "s-dftd3, D3 dispersion energies at several volumes (12 atoms): 1 s on 4 vCPUs (AMD EPYC).", "Together these used 23 vCPU-minutes."]}}